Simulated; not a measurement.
{"formula": "Ca3Co2Ga7", "space_group": "Cmmm", "property": "Bader charges", "method": {"name": "r²SCAN, with Bader's analysis of the density", "program": "our DFT code", "known_error": "In our tests on over 100 crystals, our DFT code's and VASP's mean charges of an element differed by 0.01 e in the median, and by about 0.3 e at most, in perchlorates, where our DFT code's match a calculation with all the electrons."}, "notes": ["Sites are numbered by element in the order of the structure's list, and are given only where an element's atoms differ by 0.05 e or more.", "A Bader charge is not an oxidation state: in a salt it's usually smaller, and in an alloy it also counts how the atoms share the space.", "Our own script averages the atoms' charges, and gives any maximum of the density on a bond between two like atoms of a non-metal or metalloid to those atoms.", "Electrons between the atoms, as in an electride, count as an atom's unless the density has a maximum there.", "The remaining notes are on the crystal's structure and ground state.", "r²SCAN puts the magnetic metals Cr, Fe and Co too low in energy beside many of their compounds, so one that has been made can seem unstable, most of all where that element is among its competing phases.", "r²SCAN can give a metal moments that are too large, or that the real one lacks, and can choose the wrong order."], "values": {"mean_charges_e": {"Ca": 1.32, "Co": -0.64, "Ga": -0.38}, "charges_of_unlike_sites_e": {"Ca1": 1.27, "Ca2": 1.35, "Ga1": -0.2, "Ga2": -0.27, "Ga3": -0.28, "Ga4": -0.69}, "mean_basin_volumes_Å3": {"Ca": 14.3, "Co": 15.2, "Ga": 22.3}}, "structure": {"cell": {"a": 4.505, "b": 22.519, "c": 4.523}, "sites": [["Ca", "2a", 0, 0, 0], ["Ca", "4i", 0, 0.1851, 0], ["Co", "4j", 0, 0.3931, 0.5], ["Ga", "2c", 0.5, 0, 0.5], ["Ga", "4i", 0, 0.4072, 0], ["Ga", "4j", 0, 0.0908, 0.5], ["Ga", "4j", 0, 0.2858, 0.5]], "relaxed_in": "r²SCAN", "starting_structure": "a calculated one from the Alexandria database"}, "ground_state": {"method": "r²SCAN", "program": "our DFT code", "energy_above_hull_meV_per_atom": 142, "magnetic_order": "antiferromagnetic"}, "run_times": {"this_property": ["Our DFT code, r²SCAN single point with Bader charges (24 atoms, 240 k-points, spin-polarised): 1.8 min on 16 vCPUs (Intel Xeon)."]}}